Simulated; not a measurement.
{"formula": "Sr5OS4", "space_group": "I4", "property": "dielectric response", "method": {"name": "r²SCAN perturbation theory for the field, and r²SCAN+rVV10 finite displacements for the vibrations, at 0 K", "program": "dft", "known_error": "In our tests against measurements, in r²SCAN, electronic permittivities of main-group and closed-shell compounds were typically 4% too high (65 crystals), and static ones under 20 were 4% off (85, mostly measured at room temperature)."}, "notes": ["The indices and the reflectance, at normal incidence, hold well below the gap and above the vibrations, and the polarisability is by Clausius and Mossotti's relation. A single permittivity is a mean over directions, and the single index and the reflectance follow from the mean electronic permittivity. The principal indices are listed lowest first, and the birefringence is their spread.", "Tensors have x along a and y in the plane of a and b, and a Born tensor is that of the atom at its site's listed position, with a row for each direction of the field. An element's sites are numbered in the structure's order.", "The listed frequencies are harmonic, at Γ and transverse, with each degenerate set given once. Stability away from Γ wasn't calculated.", "The static permittivity is for a cell that keeps its shape, so it leaves out any part from a piezoelectric strain.", "The remaining notes are on the crystal's structure and ground state.", "The gap in r²SCAN+rVV10 is typically 20 to 30% too narrow, by our tests."], "values": {"static_permittivity": 13.4, "electronic_permittivity": 4.19, "ionic_permittivity": 9.16, "refractive_index": 2.05, "principal_refractive_indices": [2.047, 2.047, 2.049], "birefringence": 0.002, "reflectance_below_the_gap": 0.118, "electronic_polarisability_Å3_per_formula_unit": 31.2, "static_permittivity_tensor": [[14.8, 0, 0], [0, 14.8, 0], [0, 0, 10.5]], "electronic_permittivity_tensor": [[4.19, 0, 0], [0, 4.19, 0], [0, 0, 4.2]], "born_charges_e": [{"site": "Sr1", "mean": 2.3, "tensor": [[2.43, 0.03, 0], [-0.03, 2.43, 0], [0, 0, 2.04]]}, {"site": "Sr2", "mean": 2.37, "tensor": [[2.4, -0.06, 0.02], [-0.05, 2.29, 0.06], [0.02, 0.06, 2.41]]}, {"site": "O", "mean": -2.51, "tensor": [[-2.57, -0.01, 0], [0.01, -2.57, 0], [0, 0, -2.41]]}, {"site": "S", "mean": -2.31, "tensor": [[-2.31, -0.05, 0.02], [-0.04, -2.31, 0.04], [0.01, 0.04, -2.32]]}], "infrared_active_frequencies_cm-1": [100, 109, 114, 120, 141, 144, 189, 195, 202, 219, 226, 253, 261, 272], "permittivity_that_each_adds": [3.36, 0.22, 0.17, 0.06, 0.03, 0.3, 1.74, 0.01, 1.51, 0.11, 1.14, 0.18, 0.19, 0.13], "other_optical_frequencies_cm-1": [72, 102, 157, 218, 221, 240], "highest_polar_longitudinal_frequency_cm-1": 335}, "structure": {"cell": {"a": 9.22, "c": 5.959}, "sites": [["Sr", "2a", 0, 0, 0], ["Sr", "8c", 0.0906, 0.2784, 0.4559], ["O", "2a", 0, 0, 0.415], ["S", "8c", 0.0955, 0.2992, 0.9536]], "relaxed_in": "r²SCAN+rVV10", "starting_structure": "a calculated one from the Alexandria database"}, "ground_state": {"method": "r²SCAN+rVV10", "program": "dft", "energy_above_hull_meV_per_atom": 81, "magnetic_order": "none"}, "notes_on_the_results": {"notes": ["Of the 9.16 that the ions add to the mean permittivity, 3.36 comes from the vibration at 100 cm⁻¹ (kinetic energy 83% Sr and 10% O), 1.74 from that at 189 cm⁻¹ (65% S, 25% Sr and 11% O) and 1.51 from that at 202 cm⁻¹ (71% S and 29% Sr). The polar vibrations' mean frequency, weighted by what each adds and taken over inverse squares, is 134 cm⁻¹.", "The lowest optical vibration's kinetic energy is 99% Sr, and the highest one's 58% O and 41% S."]}, "run_times": {"this_property": ["r²SCAN+rVV10 finite-difference Γ-point phonons with their ground state (10 atoms, 45 k-points): 88 s on 16 vCPUs (Intel Xeon).", "r²SCAN DFPT permittivity and Born charges with their ground state (10 atoms, 45 k-points, further k-points of its own for the field's response): 14 s on 16 vCPUs (Intel Xeon).", "Together these used 27 vCPU-minutes."]}}